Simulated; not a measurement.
{"formula": "KCaF3", "space_group": "Pnma", "property": "point defect", "of": {"defect": "Ba on K's site"}, "method": {"name": "r²SCAN supercell at one k-point, searched from several starting structures in PBEsol, corrected for its size, and set against HSE06's band edges", "program": "VASP 6.6.1, with our DFT code for the band edges and the permittivity, and pydefect 0.10.1 for the correction"}, "notes": ["Charges from +1 to −1 were calculated, in a supercell of 80 atoms whose images lie 12.2 Å apart. There, at one mean-value k-point, away from Γ, VASP relaxed eleven defect structures with PBEsol, and then, with r²SCAN, the best at each charge that the defect held. A relaxation stops, often at its first step in the second functional, once it is predicted to gain under 4 meV more in the first or 8 meV in the second, and that gain is counted. One that runs out of steps may have up to 50 meV left. The size correction (after Kumagai and Oba) uses a static permittivity of 7.2 to 10.0 by axis.", "The remaining notes are on the crystal's structure and ground state.", "The gap of a halide in r²SCAN is typically 25 to 35% too narrow, by our tests."], "caution": "Some of these results are doubtful; see the notes after them.", "values": {"host_band_gap_eV": 8.96, "stable_charges": [1, 0], "further_charges_may_be_stable": true, "transition_levels": [{"charges": "+1/0", "above_valence_band_eV": null, "below_conduction_band_eV": null}], "formation_energy_with_fermi_level_at_valence_band_top_eV": {"+1": -6.87, "0": null, "-1": 11.0}, "formation_energy_with_fermi_level_in_mid_gap_eV": -2.39, "growth_for_these_energies": {"favours_the_defect": "most", "chemical_potentials_from_elements_at_0_K_eV": {"Ba": -0.84, "K": 0.0}, "in_equilibrium_with": ["elemental K", "solid KF from the Materials Project", "solid BaF₂ from the Materials Project"]}, "unpaired_electrons": {"+1": 0, "0": 1}}, "structure": {"cell": {"a": 6.227, "b": 8.697, "c": 6.113}, "sites": [["K", "4c", 0.0422, 0.25, 0.4891], ["Ca", "4a", 0, 0, 0], ["F", "4c", 0.4719, 0.25, 0.5831], ["F", "8d", 0.2096, 0.5443, 0.708]], "relaxed_in": "r²SCAN", "starting_structure": "a calculated one from the Materials Project"}, "ground_state": {"method": "r²SCAN", "program": "our DFT code", "energy_above_hull_meV_per_atom": 1, "magnetic_order": "none"}, "notes_on_the_results": {"notes": ["Aligned by the mean electrostatic potential, HSE06's valence-band top lies 1.04 eV below r²SCAN's, and its conduction-band bottom 0.26 eV above r²SCAN's, whose gap is 7.66 eV with the supercell's settings. Unless it is said below, a deep level stays put while those edges move, so its depth changes by that edge's shift.", "It isn't known whether the defect can turn negative.", "At a charge of +1, it has 8 F at 2.63 to 2.86 Å, where K had 8 F at 2.65 to 3.07 Å. At a charge of 0 the defect has the localised electron. 33% of its orbital is on one Ba, with 32% in all on two Ca, 9% on one K and 6% on one F nearby. The Ba's 9 bonds to F, of 2.63 to 3.32 Å, change by between −0.04 and +0.24 Å. Of the atoms that hold it, two Ca close from 4.41 to 3.86 Å. Farther out, one F at 3.42 Å moves most, by 0.95 Å outwards.", "These energies put the crystal 1 meV per atom above its competing phases of other formulas, which is within the functional's error, so it is taken as level with them, which narrows the chemical potentials' range or fixes them.", "The following capture's numbers are only for information, and aren't settled, since the energy of one of its two charges isn't. At a charge of 0 the defect can capture a hole from the valence-band top, which frees 8.08 eV. The atoms then move, by 7.2 amu^½ Å in mass-weighted distance, and give 2.19 eV to phonons, so the emission peaks at 5.89 eV. Of that relaxation, 0.62 eV is the correction for the cell's size, mostly for the ions' polarisation beyond it. The motion and its forces are only those within the cell. By the forces that set off that motion, the phonons' mean energy is 32 meV, and so the Huang–Rhys factor is 68. That makes the band 0.62 eV wide at half its height in the cold, and 0.84 eV at 300 K. The two states' parabolas cross 4.0 eV up, which is the classical barrier to capture without light. Any error in HSE06's gap passes into these energies.", "At a charge of −1 the extra electrons spread widely from each of the search's usual starting structures that settled in PBEsol, whose conduction band lies too low. So four distorted starting structures were relaxed again at a k-point where that band lies 0.53 eV higher. The lowest structure that kept those electrons localised was relaxed in r²SCAN at the usual k-point, and kept them there too.", "At a charge of 0 the electron is loosely trapped. In our tests such ones came out up to 1.1 eV deeper than in HSE06, so that charge's energy and levels aren't settled.", "These numbers aren't settled, and are only for information. With the Fermi level at the valence-band top, the formation energy came out at 1.21 eV at a charge of 0. A localised carrier's energy is from an orbital of the distorted cell without it, and moves with its band edge from r²SCAN to HSE06. Counted from the valence-band top, the runs put the level (+1/0) at 8.08 eV.", "F₂ is taken as no richer than at 1000 K and 1 bar, and all else is at 0 K. With the Fermi level less than 6.87 eV above the valence-band top its energy is below zero, so it would form until it had pushed the Fermi level back.", "Only the nearest neighbours are listed, so longer bonds may be left out. HSE06 often makes so wide a gap too narrow, by a few tenths of an eV or, in the widest, by over 2 eV, so levels may lie further from one edge or both than is given, and one just inside the true gap may be missed. The edges' error also passes into the formation energies of charged states, and of those with a shallow or localised carrier.", "The remaining notes are on the crystal's structure and ground state.", "Learned potentials relaxed some other structures of this formula and put them higher, and DFT didn't calculate them, so one may still be lower."], "on_the_method": {"known_error": "Twenty donors' levels were 0.15 eV from measured ones on average, but the seven deeper than 0.1 eV were 0.4 off and the worst 1.4; formation energies were 0.5 eV off for Schottky and Frenkel pairs, nearly all in halides, and a like calculation of neutral oxygen vacancies was 0.8 eV off."}}, "run_times": {"this_property": ["Our DFT code, r²SCAN single point (20 atoms, 36 k-points): 8 s on 4 vCPUs (AMD EPYC).", "Our DFT code, HSE06 single point with band energies (20 atoms, 3×3×3 k-mesh, bands at 2 k-points): 80 s on 16 vCPUs (AMD EPYC).", "Our DFT code, r²SCAN single point with band energies (20 atoms, 64 k-points, bands at 4 k-points): 18 s on 4 vCPUs (AMD EPYC).", "Our DFT code, r²SCAN DFPT Γ-point phonons, permittivity and Born charges with their ground state (20 atoms, 36 k-points, further k-points of its own for the field's response): 34 s on 16 vCPUs (AMD EPYC).", "pydefect, finite-size charge corrections, 14 runs: 2 to 3 s each on 4 vCPUs, summing to 30 s.", "Its runs, timed or not, include those on the perfect crystal, and any on an element, but not those behind its hull of competing phases."]}}